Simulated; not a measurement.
{"formula": "HoRh3C", "space_group": "Pm-3m", "property": "optical response and colour of a metal", "method": {"name": "r²SCAN", "program": "our DFT code", "known_error": "In our tests on 21 metals, its reflectance near 633 nm missed the measured one by 4 percentage points in the median, but by 19 to 28 in copper, TiN and AuAl₂, and in an earlier test by 38 in VN."}, "notes": ["The spectrum is that of independent particles, without local fields or spin–orbit coupling. The free electrons' damping isn't calculated, but taken as 0.1 eV. The transitions between bands are smeared by 0.1 eV, and their lifetimes, which would smooth peaks and dips, are left out.", "A reflectance is a flat surface's at normal incidence, and the colour is that of its mirror reflection in daylight. They and ε are means over polarisations. The film is free-standing and has that mean ε, and the sunlight is AM1.5G. The sphere is far smaller than the wavelength, and a value for a range is a mean over photon energy. The dip is the lowest clear local minimum from 390 to 750 nm, and its place is only rough.", "The 4f electrons of Ho are held in the core, so every transition from or to them is missing.", "The lowest plasmon is taken as the first energy at which ε₁ rises through zero with an ε₂ under 2, or under 5 if that zero is sharp. The strongest peak of energy loss can lie far higher.", "The remaining notes are on the crystal's structure and ground state.", "Ho is calculated as trivalent, with its 4f electrons held in the core, so their moment and levels are left out. Its PAW file is pslibrary's, regenerated with an added f projector that was set by agreement with VASP."], "values": {"unscreened_plasma_energy_of_free_electrons_eV": 1.99, "lowest_plasmon_eV": 7.81, "interband_onset_eV": null, "reflectance_percent": {"450 nm": 52, "550 nm": 55, "633 nm": 49, "650 nm": 49}, "permittivity_at_633_nm": {"ε1": 16, "ε2": 21}, "dip_in_reflectance": {"wavelength_nm": 740, "reflectance_percent": 48}, "interband_ε2": {"0.5 eV": 19, "0.75 eV": 22, "1 eV": 24, "1.25 eV": 29, "1.5 eV": 24, "2 eV": 21, "3 eV": 17, "5 eV": 12}, "colour_CIELAB": {"L*": 79, "a*": -6, "b*": 0, "C*": 6}, "sunlight_absorbed_by_an_opaque_piece_percent": 48, "daylight_through_a_10_nm_film_percent": 16, "absorption_of_a_small_sphere_in_water_um2_per_um3": {"400 to 700 nm": 11, "700 to 1350 nm": 3.6}, "mean_interband_ε2_from_800_to_2500_nm": 24}, "structure": {"cell": {"a": 4.136}, "sites": [["Ho", "1a", 0, 0, 0], ["Rh", "3c", 0, 0.5, 0.5], ["C", "1b", 0.5, 0.5, 0.5]], "relaxed_in": "r²SCAN", "starting_structure": "a calculated one from the Materials Project"}, "ground_state": {"method": "r²SCAN", "program": "our DFT code", "energy_above_hull_meV_per_atom": 20, "magnetic_order_without_4f_moments": "none"}, "notes_on_the_results": {"notes": ["The mean ε₁ first rises through zero at 0.27 eV, but with an ε₂ of 33 that is too damped to count as a plasmon. The lowest zero that is sharp, or has little loss, is the plasmon at 7.81 eV.", "Up to 8 eV, the mean ε₂ of the transitions between bands has local peaks of 30 at 1.2 eV, 31 at 2.4 eV and 15 at 4.7 eV. It is already over 1 at 0.3 eV, the lowest energy that is looked at, so no onset is given. A clear window, in which it stays under 1 just above the plasmon, is looked for only where the plasmon lies under 5 eV.", "Between 0.5 and 5 eV, a small sphere of it in water absorbs with its most prominent peak at 3.52 eV, where its cross-section for each volume is 31 μm² per μm³ and ε is 0.74 + 10i. By 5 eV that cross-section has risen further, to 43. The sphere's plasmon needs ε₁ near −3.5 and a small ε₂."]}, "run_times": {"this_property": ["Our DFT code, r²SCAN single point with independent-particle optics (5 atoms, 864 k-points, 43 empty bands): 98 s on 4 vCPUs (AMD EPYC)."]}}